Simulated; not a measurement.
{"formula": "Tl2Np2HfS6", "space_group": "C2/m", "property": "electric field gradients and quadrupole couplings", "method": {"name": "r²SCAN+rVV10", "program": "dft", "known_error": "In our tests on 74 crystals, none a known magnet or with a U, 83 quadrupole couplings lay typically 10% from the measured ones, but small ones can be far off, and in four salts with nearly degenerate d orbitals Fe's Mössbauer splittings were mostly 1.6 to 3 times too large."}, "notes": ["The gradients are for atoms at rest. Vzz is the tensor's principal value of largest size. A coupling is the size of eQVzz/h, for the isotope's tabulated quadrupole moment Q (Stone, IAEA, INDC(NDS)-0833, 2021). A site's number counts its element's sites in the structure's order.", "Spin–orbit coupling is left out, which can move the gradients at and beside Tl, Np and Hf. In our tests it moved some heavy elements' by next to nothing, and Bi's in Bi₂Se₃ by over half.", "We haven't compared a gradient at Tl with measurement, so the known error doesn't cover it.", "The gradients are those of the magnetic state, whose order, uneven filling of the orbitals or slight distortion can give a site a gradient or an asymmetry that the structure's symmetry forbids. Where it makes a site's atoms differ, the largest is given. An NQR line leaves out the hyperfine field of that order, which would split it.", "The remaining notes are on the crystal's structure and ground state.", "A partly filled 5f shell has several states in r²SCAN, and a calculation can end in one that is up to 0.1 eV per atom above the lowest, with another gap and another ranking of the magnetic orders.", "The ground state's moments on neptunium are the spins alone, without the orbital moments that spin–orbit coupling brings. The real moments on neptunium, and their order, may be quite different, or they may vanish.", "r²SCAN puts the filled 5f levels of neptunium too high and the empty ones too low, so the real gap may be much wider than r²SCAN's.", "With spin–orbit coupling a gap in r²SCAN+rVV10 is usually too narrow, so it needn't be nearer the real one than the gap without.", "r²SCAN+rVV10 can choose the wrong magnetic order, or give one to a crystal that really has none."], "caution": "Some of these results are doubtful; see the notes after them.", "structure": {"cell": {"a": 6.901, "b": 11.837, "c": 7.758, "beta": 107.58}, "sites": [["Tl", "4g", 0, 0.1713, 0], ["Np", "4h", 0, 0.3339, 0.5], ["Hf", "2c", 0, 0, 0.5], ["S", "4i", 0.2377, 0, 0.3008], ["S", "8j", 0.2219, 0.1545, 0.6957]], "relaxed_in": "r²SCAN+rVV10", "starting_structure": "a calculated one from the Alexandria database"}, "values": {"sites": {"Tl": {"Vzz_1e21_V_per_m2": -7.11, "asymmetry": 0.02}, "Np": {"Vzz_1e21_V_per_m2": null}, "Hf": {"Vzz_1e21_V_per_m2": -1.42, "asymmetry": 0.28, "isotope": "177Hf", "quadrupole_coupling_size_MHz": 116, "highest_NQR_line_MHz": 24.6}, "S1": {"Vzz_1e21_V_per_m2": 1.63, "asymmetry": 0.0, "Vzz_axis": "at 65° to its shortest bond (to Hf)", "isotope": "33S", "quadrupole_coupling_size_MHz": 2.74, "highest_NQR_line_MHz": 1.37}, "S2": {"Vzz_1e21_V_per_m2": -2.21, "asymmetry": 0.89, "Vzz_axis": "at 88° to its shortest bond (to Hf)", "isotope": "33S", "quadrupole_coupling_size_MHz": 3.71, "highest_NQR_line_MHz": 2.09}}}, "ground_state": {"method": "r²SCAN+rVV10", "program": "dft", "energy_above_hull_meV_per_atom": 51, "magnetic_order": "antiferromagnetic"}, "notes_on_the_results": {"notes": ["In 10²¹ V/m², Vzz comes out as +19.9 (asymmetry 0.04) at Np. That isn't given as a value, since the f shell may be partly filled, and this calculation can't be relied on for which of its orbitals are filled.", "By Löwdin's projections, S1's p orbital along the axis of Vzz holds 1.52 electrons, and the two across it 1.56 each on average; S2's p orbital along the axis of Vzz holds 1.58 electrons, and the two across it 1.53 each on average. These counts move charge from anions to cations, so they compare only between sites with like neighbours, and to about 0.03 electron. In our tests an imbalance of under 0.2 electron followed the gradient poorly.", "Where the asymmetry is near 1, Vzz's sign and axis say little."]}, "run_times": {"this_property": ["r²SCAN+rVV10 single point with electric field gradients, with its SCF unconverged, 2 runs (22 atoms, 90 k-points, spin-polarised): 14 to 21 min each on 16 vCPUs.", "r²SCAN+rVV10 single point with electric field gradients (22 atoms, 90 k-points, spin-polarised): 18 min on 32 vCPUs (Intel Xeon).", "r²SCAN+rVV10 single point, with its SCF unconverged (22 atoms, 90 k-points, spin-polarised): 19 min on 16 vCPUs (Intel Xeon).", "r²SCAN+rVV10 single point (22 atoms, 90 k-points, spin-polarised): 12 min on 32 vCPUs (Intel Xeon).", "Together these used 31 vCPU-hours."]}}